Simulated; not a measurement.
{"formula": "Sr4TaVO8", "space_group": "Cmmm", "property": "band gap and magnetic moments under pressure", "method": {"name": "r²SCAN+U (U = 1 eV on V), from cells of slightly less and more volume with the shape and atoms relaxed, at 0 K", "program": "dft", "known_error": "In our tests of r²SCAN on nine mostly stiff crystals without moments, the gap's dE/d ln V was on average 1.0 eV from the measured one and its dE/dP 7 meV per GPa, though a soft crystal's error per GPa can be many times that, and those tests say nothing of a magnet's slopes."}, "notes": ["The slopes leave out spin–orbit coupling, which can change them.", "The remaining notes are on the crystal's structure and ground state.", "In our tests on oxides, the gap in r²SCAN with a U missed measured ones by 0.5 eV on average, and was about as often too wide as too narrow.", "r²SCAN+U can choose the wrong magnetic order, or give one to a crystal that really has none."], "caution": "Some of these results are doubtful; see the notes after them.", "structure": {"cell": {"a": 5.613, "b": 12.602, "c": 5.574}, "sites": [["Sr", "4i", 0, 0.3561, 0], ["Sr", "4j", 0, 0.1475, 0.5], ["Ta", "2a", 0, 0, 0], ["V", "2c", 0.5, 0, 0.5], ["O", "4i", 0, 0.1603, 0], ["O", "4j", 0, 0.34, 0.5], ["O", "8o", 0.2475, 0, 0.2474]], "relaxed_in": "r²SCAN+U (U = 1 eV on V)", "starting_structure": "a guess, made by putting other elements into another crystal's structure, and relaxing or resizing it with learned potentials"}, "values": {"gap_slope_with_pressure_meV_per_GPa": -12.5, "gap_slope_with_log_volume_eV": 1.67, "least_direct_gap_slope_with_log_volume_eV": 1.1, "log_moment_slope_with_log_volume": 0.28, "hydrostatic_bulk_modulus_GPa": 134}, "ground_state": {"method": "r²SCAN+U", "program": "dft", "energy_above_hull_meV_per_atom": 0, "band_gap_eV": 1.27, "band_gap_with_spin_orbit_eV": 1.27, "magnetic_order": "antiferromagnetic"}, "notes_on_the_results": {"notes": ["With 2% less and more volume (steps of 0.02 in ln V), and the shape and atoms relaxed, in the same magnetic order, the pressure changes by +2.80 and −2.55 GPa, which is a bulk modulus of 134 GPa. Each 1% of volume changes a by 0.33%, b by 0.32% and c by 0.35%.", "The r²SCAN+U gap changes by −35 meV when squeezed and by +31 meV when stretched, so dE/d ln V is 1.67 eV and dE/dP is −12.5 meV per GPa.", "The least direct gap changes by −23 meV when squeezed and by +21 meV when stretched, so its dE/d ln V is 1.10 eV and its dE/dP is −8.2 meV per GPa.", "The integral of the spin density's size, which is 0.15 μB per atom, changes by −0.57% when squeezed and by +0.56% when stretched, so d ln m/d ln V is 0.28.", "Its elastic constants didn't settle whether the structure is mechanically stable, and these results are for it with its symmetry kept."]}, "run_times": {"this_property": ["r²SCAN+U relaxation in a fixed cell, 7 runs (28 atoms, 120 k-points, spin-polarised): from 76 s (2 steps) to 2.5 min (5 steps) on 16 vCPUs (AMD EPYC), summing to 11 min.", "r²SCAN+U single point with band energies, 3 runs (28 atoms, 120 k-points, bands at 51 k-points, spin-polarised): 58 to 69 s each on 16 vCPUs (AMD EPYC), summing to 3.1 min.", "Together these used 3.9 vCPU-hours."]}}